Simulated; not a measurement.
{"material": "amorphous Tm₀.₆Al₀.₄O₀.₉₁N₀.₃₉ on InGaAs₂", "family": "amorphous insulators on silicon, germanium and other cubic channels", "design": {"channel": "InGaAs2", "host": "Tm", "guest": "Al", "share": 0.4, "nitrogen": 0.3}, "what": "one periodic stack of amorphous Tm₀.₆Al₀.₄O₀.₉₁N₀.₃₉ and InGaAs₂(001), with two interfaces", "formula": "Al27Ga24In24Tm40As40N29O69", "method": "A stack is periodic, with two abrupt interfaces on InGaAs₂(001), and has no native oxide, interlayer, hydrogen or fixed charge. Both of the channel's faces end in Ga and In. The insulator has just enough extra anions to take the electrons of the faces' cut bonds. The channel is an unstrained, ordered cell of eight atoms, and not a random alloy. The insulator was melted and quenched between the faces by the learned potential PET-MAD, with every mass set to 25 u, under restraints that keep the channel whole, its back bonds free of anions, the anions apart and the film unpolarised. Then r²SCAN relaxed it for up to about eight steps at one k-point, with the channel's inner planes held, and lined up the two sides by the potentials at their atoms. The insulator's edges are medians over 6 cells of the glass alone, which PET-MAD quenched and r²SCAN relaxed. They are from PBE0 with 1/ε∞ of exact exchange, in one snapshot of PET-MAD's zero-point and 300 K vibrations. The channel's edges are HSE06's at r²SCAN's lattice, with the valence edge raised as spin–orbit coupling raises r²SCAN's. The code is our DFT code, but for the channel's lattice and spin–orbit shift and the glass's ε∞, which are VASP's.", "check_against_measurements": {"summary": "This method failed its check, against internal photoemission from one group on 12 channels and photoemission from seven groups on silicon. Between channels, a change in the insulator's conduction edge over the channel's valence edge was 0.68 eV off (root mean square), where 0.5 was allowed and predicting no change gives 0.70. A change of insulator was 0.69 eV off for electrons, against 0.64, and 0.87 for holes, against 0.92. Without silica, both were about twice as far off as predicting no change. Against internal photoemission, the conduction edges of insulators other than silica lay 0.5 eV too low on silicon, on average, and 0.5 eV too high on germanium. Barriers for holes were 0.7 eV too high on average, and Al₂O₃'s and HfO₂'s on silicon 0.9 to 2.3 eV too high. Nine of the alloy channels weren't compared, SiGe among them. The channel's gap, which the barrier for electrons subtracts, is unchecked, as are the density, the permittivity and the bonds.", "properties": {}}, "known_limit": "Where our DFT code holds a lanthanide's 4f shell in the core, it uses pslibrary's PAW files with an added f projector. That projector was set by agreement with VASP, so a repeat in VASP isn't wholly independent.", "caveats": ["The potential feels no long-range field, and it sets where the ions near the interface end up, and so the interface's dipole. Melting eight pairs again in r²SCAN moved their mean barriers by up to 0.7 eV, and the standard errors leave that out.", "A stack has a gap if r²SCAN gives it over 0.3 eV at its one k-point. The others are averaged in, and the mean is unsound if they are the majority.", "The learned potential treated Tm as Lu. DFT has Tm with its 4f shell in the core, so the edges leave out any 4f levels.", "By our own rule, a cell is partly crystallised if its cations' strongest Bragg peak is over half a perfect crystal's. Glassy ones have 0.15 to 0.4 of it, and some lie between.", "The hybrid's gaps of these glasses can miss those of real films by about 2 eV either way. Silica's is 9.9 eV against a measured 8.9 (Afanas'ev and Stesmans, 2000)."], "this_stack": {"electron_barrier_ev": 2.199, "hole_barrier_ev": 1.46, "r2scan_gap_at_one_k_point_ev": 1.137}, "mean_of_all_stacks": {"electron_barrier_ev": 2.211, "hole_barrier_ev": 1.447, "percent_with_a_gap": 80.0}, "partly_crystallised": false, "strongest_bragg_peak_of_the_cations": 0.155, "mean_atom_of_the_channel_faces": {"bonds_to_insulator_anions": 1.812, "bonds_to_insulator_cations": 0.375, "bonds_along_the_face": 0.0, "share_with_under_four_bonds": 0.25}, "largest_force_left_ev_angstrom": 1.862, "quench_ps": 13.8, "structure_from_learned_potential": {"lattice_angstrom": [[11.782, 0.0, 0.0], [0.0, 11.782, 0.0], [0.0, 0.0, 33.119]], "sites_fractional": [["Ga", 0.9455, 0.988, 0.4458], ["In", 0.2251, 0.225, 0.4614], ["Ga", 0.0261, 0.5096, 0.432], ["In", 0.2061, 0.728, 0.4452], ["Ga", 0.5244, 0.0197, 0.4417], ["In", 0.7324, 0.2427, 0.4526], ["Ga", 0.5233, 0.5326, 0.4417], ["In", 0.7751, 0.7785, 0.4477], ["As", 0.131, 0.3578, 0.3984], ["As", 0.3784, 0.1323, 0.4051], ["As", 0.0962, 0.88, 0.4027], ["As", 0.3737, 0.6319, 0.4014], ["As", 0.6082, 0.3704, 0.403], ["As", 0.8747, 0.1373, 0.4006], ["As", 0.6189, 0.8709, 0.4003], ["As", 0.8788, 0.6281, 0.399], ["Ga", 0.0014, 0.2502, 0.3553], ["In", 0.2479, 0.0003, 0.359], ["Ga", 0.9973, 0.7513, 0.355], ["In", 0.2524, 0.4984, 0.3554], ["Ga", 0.4945, 0.2465, 0.3569], ["In", 0.751, 0.0009, 0.3558], ["Ga", 0.4958, 0.7503, 0.3563], ["In", 0.7451, 0.4944, 0.3566], ["As", 0.1151, 0.125, 0.3113], ["As", 0.385, 0.375, 0.3113], ["As", 0.1151, 0.625, 0.3113], ["As", 0.385, 0.875, 0.3113], ["As", 0.6151, 0.125, 0.3113], ["As", 0.885, 0.375, 0.3113], ["As", 0.6151, 0.625, 0.3113], ["As", 0.885, 0.875, 0.3113], ["Ga", 0.0, 0.0, 0.2668], ["In", 0.25, 0.25, 0.2668], ["Ga", 0.0, 0.5, 0.2668], ["In", 0.25, 0.75, 0.2668], ["Ga", 0.5, 0.0, 0.2668], ["In", 0.75, 0.25, 0.2668], ["Ga", 0.5, 0.5, 0.2668], ["In", 0.75, 0.75, 0.2668], ["As", 0.1151, 0.375, 0.2223], ["As", 0.385, 0.125, 0.2223], ["As", 0.1151, 0.875, 0.2223], ["As", 0.385, 0.625, 0.2223], ["As", 0.6151, 0.375, 0.2223], ["As", 0.885, 0.125, 0.2223], ["As", 0.6151, 0.875, 0.2223], ["As", 0.885, 0.625, 0.2223], ["Ga", 0.0, 0.25, 0.1779], ["In", 0.25, 0.0, 0.1779], ["Ga", 0.0, 0.75, 0.1779], ["In", 0.25, 0.5, 0.1779], ["Ga", 0.5, 0.25, 0.1779], ["In", 0.75, 0.0, 0.1779], ["Ga", 0.5, 0.75, 0.1779], ["In", 0.75, 0.5, 0.1779], ["As", 0.1151, 0.125, 0.1334], ["As", 0.385, 0.375, 0.1334], ["As", 0.1151, 0.625, 0.1334], ["As", 0.385, 0.875, 0.1334], ["As", 0.6151, 0.125, 0.1334], ["As", 0.885, 0.375, 0.1334], ["As", 0.6151, 0.625, 0.1334], ["As", 0.885, 0.875, 0.1334], ["Ga", 0.9987, 0.0008, 0.0912], ["In", 0.2585, 0.2436, 0.0899], ["Ga", 0.0019, 0.501, 0.091], ["In", 0.2553, 0.7477, 0.0899], ["Ga", 0.4969, 0.0044, 0.0874], ["In", 0.7422, 0.2545, 0.0899], ["Ga", 0.4972, 0.5091, 0.0883], ["In", 0.753, 0.7457, 0.0871], ["As", 0.1, 0.3569, 0.0503], ["As", 0.4094, 0.1476, 0.039], ["As", 0.1316, 0.8916, 0.0482], ["As", 0.3696, 0.619, 0.0404], ["As", 0.6321, 0.401, 0.045], ["As", 0.8718, 0.1161, 0.0485], ["As", 0.6188, 0.8774, 0.0413], ["As", 0.9123, 0.6352, 0.0417], ["Ga", 0.9815, 0.2341, 0.0036], ["In", 0.2257, 0.0633, 0.0109], ["Ga", 0.0239, 0.7812, 0.0003], ["In", 0.2323, 0.454, 0.0018], ["Ga", 0.5096, 0.3348, 0.9919], ["In", 0.7845, 0.9732, 0.9981], ["Ga", 0.4789, 0.7663, 0.005], ["In", 0.8192, 0.4689, 0.0044], ["O", 0.3213, 0.0771, 0.6602], ["O", 0.7028, 0.7669, 0.9314], ["O", 0.6699, 0.9117, 0.5577], ["Al", 0.3326, 0.0252, 0.8914], ["O", 0.6468, 0.869, 0.6383], ["Al", 0.1555, 0.802, 0.6802], ["Al", 0.3375, 0.421, 0.646], ["Tm", 0.0339, 0.3754, 0.8146], ["O", 0.6134, 0.1145, 0.4761], ["O", 0.7465, 0.2619, 0.8915], ["Tm", 0.8726, 0.5137, 0.5148], ["O", 0.1055, 0.6499, 0.8739], ["O", 0.6168, 0.1725, 0.6564], ["Al", 0.0413, 0.3577, 0.605], ["O", 0.304, 0.1367, 0.5081], ["Tm", 0.7964, 0.8307, 0.6708], ["O", 0.5432, 0.7981, 0.8556], ["O", 0.4609, 0.49, 0.5514], ["Al", 0.2904, 0.5111, 0.777], ["Tm", 0.4033, 0.8519, 0.8218], ["Tm", 0.8322, 0.2528, 0.5787], ["O", 0.2002, 0.7564, 0.5925], ["O", 0.4273, 0.2471, 0.57], ["N", 0.6769, 0.4972, 0.7174], ["O", 0.3333, 0.2489, 0.8102], ["Tm", 0.1063, 0.7336, 0.5345], ["O", 0.1535, 0.3181, 0.8589], ["Al", 0.1235, 0.1267, 0.7425], ["Al", 0.3145, 0.4416, 0.9267], ["Al", 0.2571, 0.122, 0.8064], ["O", 0.08, 0.6673, 0.6745], ["Tm", 0.7688, 0.4165, 0.8492], ["Tm", 0.6668, 0.1178, 0.7184], ["N", 0.8382, 0.9233, 0.4798], ["O", 0.4148, 0.4394, 0.7634], ["Tm", 0.9885, 0.9745, 0.6022], ["N", 0.3806, 0.3974, 0.9736], ["O", 0.304, 0.0135, 0.8387], ["Al", 0.1307, 0.4842, 0.5057], ["O", 0.5329, 0.9952, 0.7079], ["O", 0.9472, 0.4295, 0.8735], ["O", 0.2276, 0.9569, 0.9205], ["Tm", 0.826, 0.0837, 0.8795], ["N", 0.0153, 0.8915, 0.544], ["O", 0.9937, 0.4094, 0.4787], ["O", 0.2265, 0.3722, 0.4974], ["O", 0.6503, 0.1859, 0.5655], ["Al", 0.2916, 0.3575, 0.8446], ["Al", 0.743, 0.6247, 0.9167], ["N", 0.439, 0.8392, 0.7584], ["O", 0.9111, 0.2462, 0.8105], ["O", 0.4702, 0.9493, 0.4861], ["O", 0.7527, 0.9856, 0.9342], ["O", 0.9144, 0.7976, 0.7244], ["Al", 0.7524, 0.334, 0.9394], ["Al", 0.2491, 0.6197, 0.8627], ["N", 0.1043, 0.2226, 0.7019], ["O", 0.4889, 0.0282, 0.5998], ["O", 0.9881, 0.1373, 0.9026], ["Tm", 0.0406, 0.3117, 0.9107], ["Al", 0.6486, 0.6374, 0.6959], ["O", 0.6075, 0.2925, 0.9499], ["O", 0.0913, 0.1348, 0.9777], ["Tm", 0.649, 0.3517, 0.6752], ["O", 0.9963, 0.4872, 0.6347], ["N", 0.8306, 0.223, 0.5055], ["O", 0.7503, 0.4923, 0.9445], ["N", 0.3083, 0.5101, 0.8321], ["N", 0.7967, 0.2812, 0.712], ["Tm", 0.1142, 0.3997, 0.7053], ["Tm", 0.2816, 0.77, 0.928], ["N", 0.6801, 0.7662, 0.724], ["Al", 0.8197, 0.427, 0.7338], ["O", 0.924, 0.6346, 0.5587], ["O", 0.1113, 0.1474, 0.7981], ["N", 0.2057, 0.3489, 0.6152], ["O", 0.49, 0.6553, 0.692], ["Tm", 0.603, 0.6101, 0.5222], ["Tm", 0.1728, 0.008, 0.528], ["O", 0.8874, 0.6822, 0.9108], ["Tm", 0.9209, 0.1666, 0.6873], ["O", 0.7139, 0.4685, 0.5417], ["N", 0.4718, 0.0682, 0.9019], ["Tm", 0.5418, 0.2392, 0.8907], ["Al", 0.6469, 0.6964, 0.8355], ["O", 0.4363, 0.8144, 0.9555], ["Al", 0.0112, 0.9098, 0.7224], ["O", 0.5502, 0.2675, 0.733], ["Tm", 0.7477, 0.0553, 0.5199], ["O", 0.2966, 0.7634, 0.8616], ["Tm", 0.1508, 0.5911, 0.6146], ["N", 0.1495, 0.4481, 0.7669], ["O", 0.6776, 0.6853, 0.5769], ["Al", 0.8395, 0.8384, 0.929], ["Tm", 0.5912, 0.4407, 0.7713], ["O", 0.1244, 0.7193, 0.9603], ["O", 0.9312, 0.9017, 0.8908], ["N", 0.1584, 0.4402, 0.9399], ["O", 0.6731, 0.9801, 0.7688], ["Tm", 0.6832, 0.0341, 0.6162], ["N", 0.1936, 0.5486, 0.5511], ["O", 0.7958, 0.0314, 0.6755], ["O", 0.5841, 0.3662, 0.8395], ["Al", 0.5873, 0.8804, 0.7401], ["Tm", 0.7931, 0.5604, 0.6017], ["N", 0.6768, 0.5768, 0.8714], ["N", 0.3139, 0.8032, 0.6787], ["O", 0.8721, 0.8414, 0.6114], ["Tm", 0.3604, 0.9674, 0.7124], ["Tm", 0.3317, 0.9162, 0.6105], ["O", 0.9823, 0.6725, 0.7963], ["N", 0.7713, 0.7775, 0.8177], ["O", 0.84, 0.0688, 0.5789], ["O", 0.5594, 0.6019, 0.8046], ["Al", 0.4035, 0.6938, 0.6491], ["Tm", 0.8177, 0.6849, 0.7605], ["Al", 0.3827, 0.849, 0.5084], ["O", 0.7264, 0.3865, 0.6163], ["Tm", 0.5916, 0.9154, 0.9054], ["N", 0.9818, 0.2198, 0.6257], ["Al", 0.7461, 0.9344, 0.8124], ["O", 0.2822, 0.6419, 0.7513], ["O", 0.0611, 0.9196, 0.6683], ["O", 0.276, 0.0948, 0.7525], ["O", 0.0743, 0.1596, 0.492], ["O", 0.4795, 0.3642, 0.6375], ["N", 0.8903, 0.3252, 0.9686], ["N", 0.4515, 0.7679, 0.6042], ["O", 0.3318, 0.5885, 0.9092], ["N", 0.3252, 0.5681, 0.6312], ["Tm", 0.165, 0.174, 0.6395], ["Tm", 0.3594, 0.6452, 0.5655], ["Tm", 0.0869, 0.6435, 0.7481], ["O", 0.7634, 0.6685, 0.4974], ["Tm", 0.5792, 0.3591, 0.5751], ["O", 0.3877, 0.3585, 0.8878], ["Tm", 0.4962, 0.518, 0.8578], ["O", 0.8754, 0.0139, 0.8203], ["Tm", 0.4607, 0.0872, 0.5354], ["Al", 0.598, 0.8094, 0.593], ["N", 0.0902, 0.6057, 0.4726], ["Tm", 0.8389, 0.8057, 0.5494], ["Al", 0.3853, 0.7238, 0.7263], ["Tm", 0.4527, 0.1749, 0.6315], ["O", 0.1684, 0.0398, 0.5931], ["Tm", 0.9409, 0.7511, 0.85], ["Tm", 0.0474, 0.9957, 0.9323], ["O", 0.3444, 0.9444, 0.5487], ["O", 0.1362, 0.8293, 0.7339], ["N", 0.9867, 0.0501, 0.7425], ["N", 0.9264, 0.8807, 0.9734], ["Tm", 0.3028, 0.3761, 0.5554], ["N", 0.947, 0.5183, 0.7229], ["O", 0.6805, 0.9931, 0.8566], ["N", 0.234, 0.8199, 0.4979], ["O", 0.4613, 0.724, 0.5183], ["Al", 0.9386, 0.586, 0.6738], ["Tm", 0.3746, 0.2808, 0.7421], ["N", 0.9745, 0.367, 0.5541], ["Al", 0.9785, 0.273, 0.506], ["O", 0.7877, 0.4554, 0.7876], ["Tm", 0.042, 0.584, 0.926], ["Al", 0.9563, 0.1119, 0.7933], ["N", 0.7941, 0.6378, 0.6602], ["O", 0.2987, 0.3707, 0.6939]]}, "structure_after_r2scan": {"lattice_angstrom": [[11.782, 0.0, 0.0], [0.0, 11.782, 0.0], [0.0, 0.0, 33.119]], "sites_fractional": [["Ga", 0.9708, 0.0211, 0.4549], ["In", 0.2287, 0.2189, 0.4568], ["Ga", 0.0223, 0.506, 0.4281], ["In", 0.2093, 0.7321, 0.442], ["Ga", 0.5236, 0.0122, 0.4398], ["In", 0.7302, 0.2373, 0.4506], ["Ga", 0.5235, 0.5335, 0.4407], ["In", 0.7974, 0.7754, 0.4494], ["As", 0.1288, 0.3545, 0.396], ["As", 0.3816, 0.129, 0.403], ["As", 0.0951, 0.8869, 0.403], ["As", 0.3754, 0.6345, 0.3997], ["As", 0.6059, 0.3672, 0.4025], ["As", 0.8752, 0.1343, 0.4009], ["As", 0.6297, 0.8654, 0.403], ["As", 0.8801, 0.6282, 0.3968], ["Ga", 0.9989, 0.2472, 0.3545], ["In", 0.2471, 0.9985, 0.3587], ["Ga", 0.9998, 0.7546, 0.3549], ["In", 0.2529, 0.4986, 0.3553], ["Ga", 0.4958, 0.2469, 0.3556], ["In", 0.7513, 0.999, 0.3565], ["Ga", 0.4999, 0.7493, 0.3561], ["In", 0.742, 0.4926, 0.3565], ["As", 0.1151, 0.125, 0.3113], ["As", 0.385, 0.375, 0.3113], ["As", 0.1151, 0.625, 0.3113], ["As", 0.385, 0.875, 0.3113], ["As", 0.6151, 0.125, 0.3113], ["As", 0.885, 0.375, 0.3113], ["As", 0.6151, 0.625, 0.3113], ["As", 0.885, 0.875, 0.3113], ["Ga", 0.0, 0.0, 0.2668], ["In", 0.25, 0.25, 0.2668], ["Ga", 0.0, 0.5, 0.2668], ["In", 0.25, 0.75, 0.2668], ["Ga", 0.5, 0.0, 0.2668], ["In", 0.75, 0.25, 0.2668], ["Ga", 0.5, 0.5, 0.2668], ["In", 0.75, 0.75, 0.2668], ["As", 0.1151, 0.375, 0.2223], ["As", 0.385, 0.125, 0.2223], ["As", 0.1151, 0.875, 0.2223], ["As", 0.385, 0.625, 0.2223], ["As", 0.6151, 0.375, 0.2223], ["As", 0.885, 0.125, 0.2223], ["As", 0.6151, 0.875, 0.2223], ["As", 0.885, 0.625, 0.2223], ["Ga", 0.0, 0.25, 0.1779], ["In", 0.25, 0.0, 0.1779], ["Ga", 0.0, 0.75, 0.1779], ["In", 0.25, 0.5, 0.1779], ["Ga", 0.5, 0.25, 0.1779], ["In", 0.75, 0.0, 0.1779], ["Ga", 0.5, 0.75, 0.1779], ["In", 0.75, 0.5, 0.1779], ["As", 0.1151, 0.125, 0.1334], ["As", 0.385, 0.375, 0.1334], ["As", 0.1151, 0.625, 0.1334], ["As", 0.385, 0.875, 0.1334], ["As", 0.6151, 0.125, 0.1334], ["As", 0.885, 0.375, 0.1334], ["As", 0.6151, 0.625, 0.1334], ["As", 0.885, 0.875, 0.1334], ["Ga", 0.0015, 0.9979, 0.0904], ["In", 0.2588, 0.2432, 0.0893], ["Ga", 0.002, 0.4998, 0.091], ["In", 0.2557, 0.7478, 0.0889], ["Ga", 0.4968, 0.0031, 0.0873], ["In", 0.7435, 0.2529, 0.0895], ["Ga", 0.4979, 0.5072, 0.0881], ["In", 0.7515, 0.7459, 0.0867], ["As", 0.0969, 0.3535, 0.0508], ["As", 0.4093, 0.1461, 0.0385], ["As", 0.1314, 0.8891, 0.0457], ["As", 0.368, 0.6134, 0.0401], ["As", 0.6309, 0.3976, 0.0447], ["As", 0.8704, 0.1096, 0.0486], ["As", 0.6149, 0.8753, 0.0411], ["As", 0.9093, 0.6309, 0.0425], ["Ga", 0.9794, 0.2286, 0.0045], ["In", 0.2294, 0.0596, 0.0071], ["Ga", 0.0211, 0.771, 0.9995], ["In", 0.2275, 0.4512, 0.0014], ["Ga", 0.5056, 0.3266, 0.9922], ["In", 0.7807, 0.9673, 0.9977], ["Ga", 0.477, 0.7606, 0.0046], ["In", 0.8183, 0.4637, 0.0039], ["O", 0.3052, 0.0642, 0.659], ["O", 0.6976, 0.7568, 0.9325], ["O", 0.6545, 0.9025, 0.5549], ["Al", 0.321, 0.0176, 0.8912], ["O", 0.6401, 0.8599, 0.6352], ["Al", 0.1418, 0.7993, 0.677], ["Al", 0.3226, 0.4169, 0.6429], ["Tm", 0.0374, 0.343, 0.8164], ["O", 0.6219, 0.1022, 0.4701], ["O", 0.7424, 0.2506, 0.8933], ["Tm", 0.8685, 0.5034, 0.5149], ["O", 0.1049, 0.6426, 0.8727], ["O", 0.6043, 0.1685, 0.6551], ["Al", 0.0295, 0.3457, 0.6037], ["O", 0.2904, 0.1385, 0.5088], ["Tm", 0.7886, 0.8208, 0.6695], ["O", 0.5384, 0.7886, 0.8564], ["O", 0.4518, 0.4837, 0.5483], ["Al", 0.2808, 0.4992, 0.7768], ["Tm", 0.3999, 0.8485, 0.8219], ["Tm", 0.8191, 0.2486, 0.5777], ["O", 0.1751, 0.7543, 0.5852], ["O", 0.4139, 0.2417, 0.5707], ["N", 0.6683, 0.4934, 0.7186], ["O", 0.331, 0.2379, 0.8108], ["Tm", 0.0948, 0.7226, 0.5276], ["O", 0.1583, 0.2973, 0.8625], ["Al", 0.1103, 0.1235, 0.7424], ["Al", 0.3113, 0.4326, 0.9268], ["Al", 0.2437, 0.1181, 0.8071], ["O", 0.0665, 0.6643, 0.6709], ["Tm", 0.7693, 0.3998, 0.8485], ["Tm", 0.6503, 0.1102, 0.718], ["N", 0.8829, 0.9213, 0.4907], ["O", 0.4064, 0.4329, 0.7615], ["Tm", 0.9704, 0.9883, 0.6031], ["N", 0.3783, 0.3934, 0.9743], ["O", 0.2846, 0.0072, 0.8394], ["Al", 0.1347, 0.4822, 0.4976], ["O", 0.5166, 0.986, 0.7066], ["O", 0.9515, 0.4162, 0.8762], ["O", 0.2225, 0.9481, 0.923], ["Tm", 0.8233, 0.0748, 0.8784], ["N", 0.9812, 0.8972, 0.53], ["O", 0.9937, 0.407, 0.4772], ["O", 0.2251, 0.3655, 0.4917], ["O", 0.6324, 0.1777, 0.558], ["Al", 0.2915, 0.346, 0.8453], ["Al", 0.7386, 0.6162, 0.9161], ["N", 0.4256, 0.8275, 0.7573], ["O", 0.8935, 0.2262, 0.8176], ["O", 0.4605, 0.953, 0.4847], ["O", 0.7471, 0.9773, 0.9344], ["O", 0.913, 0.7868, 0.7218], ["Al", 0.7485, 0.3244, 0.9404], ["Al", 0.248, 0.6123, 0.8616], ["N", 0.0914, 0.2168, 0.701], ["O", 0.4763, 0.0287, 0.6009], ["O", 0.9833, 0.1248, 0.9042], ["Tm", 0.0417, 0.2957, 0.9138], ["Al", 0.6366, 0.6305, 0.6951], ["O", 0.6032, 0.2837, 0.9505], ["O", 0.0907, 0.1347, 0.9771], ["Tm", 0.6354, 0.3489, 0.6757], ["O", 0.9774, 0.4797, 0.6311], ["N", 0.8291, 0.211, 0.5025], ["O", 0.7488, 0.4841, 0.9445], ["N", 0.3041, 0.4989, 0.8319], ["N", 0.7825, 0.2747, 0.7125], ["Tm", 0.1067, 0.3939, 0.7062], ["Tm", 0.2758, 0.7584, 0.9281], ["N", 0.6711, 0.7611, 0.722], ["Al", 0.811, 0.4214, 0.7337], ["O", 0.92, 0.6297, 0.5566], ["O", 0.0967, 0.1527, 0.798], ["N", 0.1919, 0.3413, 0.6124], ["O", 0.4757, 0.6465, 0.6896], ["Tm", 0.597, 0.6039, 0.522], ["Tm", 0.1767, 0.0024, 0.5254], ["O", 0.8813, 0.6766, 0.9092], ["Tm", 0.9063, 0.1616, 0.6871], ["O", 0.7058, 0.459, 0.5393], ["N", 0.4628, 0.0559, 0.9006], ["Tm", 0.5404, 0.2264, 0.8901], ["Al", 0.639, 0.6864, 0.8357], ["O", 0.4325, 0.8058, 0.9553], ["Al", 0.0025, 0.9063, 0.721], ["O", 0.5333, 0.257, 0.7296], ["Tm", 0.7357, 0.0504, 0.5207], ["O", 0.2957, 0.7562, 0.8618], ["Tm", 0.1293, 0.5872, 0.6097], ["N", 0.1502, 0.4159, 0.7683], ["O", 0.6707, 0.6791, 0.5759], ["Al", 0.8342, 0.828, 0.9293], ["Tm", 0.5821, 0.4339, 0.7724], ["O", 0.1165, 0.7087, 0.9594], ["O", 0.9249, 0.8964, 0.8921], ["N", 0.1561, 0.4317, 0.9408], ["O", 0.6553, 0.9719, 0.769], ["Tm", 0.6662, 0.0276, 0.6174], ["N", 0.1825, 0.5445, 0.5448], ["O", 0.7824, 0.0247, 0.6737], ["O", 0.5823, 0.3555, 0.8406], ["Al", 0.5733, 0.8705, 0.7385], ["Tm", 0.7891, 0.5483, 0.6035], ["N", 0.6745, 0.5664, 0.871], ["N", 0.2997, 0.7945, 0.676], ["O", 0.8731, 0.8416, 0.6087], ["Tm", 0.3417, 0.9565, 0.7131], ["Tm", 0.3229, 0.9127, 0.6105], ["O", 0.9754, 0.677, 0.7945], ["N", 0.7599, 0.7692, 0.817], ["O", 0.8188, 0.0645, 0.5787], ["O", 0.5501, 0.5919, 0.8058], ["Al", 0.3885, 0.6854, 0.6469], ["Tm", 0.8056, 0.6762, 0.7587], ["Al", 0.3798, 0.847, 0.5073], ["O", 0.7134, 0.3768, 0.615], ["Tm", 0.5856, 0.9059, 0.9059], ["N", 0.9708, 0.2028, 0.6227], ["Al", 0.7313, 0.9249, 0.812], ["O", 0.2663, 0.628, 0.7492], ["O", 0.0496, 0.922, 0.6666], ["O", 0.2596, 0.0878, 0.7534], ["O", 0.0609, 0.1429, 0.4841], ["O", 0.4684, 0.3638, 0.6351], ["N", 0.8862, 0.3177, 0.97], ["N", 0.4379, 0.7614, 0.6021], ["O", 0.3303, 0.5784, 0.9087], ["N", 0.3064, 0.5633, 0.6273], ["Tm", 0.1543, 0.1671, 0.6397], ["Tm", 0.3471, 0.6384, 0.5616], ["Tm", 0.0738, 0.6484, 0.7453], ["O", 0.7604, 0.6664, 0.4965], ["Tm", 0.5654, 0.354, 0.5741], ["O", 0.3874, 0.3489, 0.8887], ["Tm", 0.4938, 0.5075, 0.8602], ["O", 0.8683, 0.9934, 0.8198], ["Tm", 0.4554, 0.0864, 0.5373], ["Al", 0.5846, 0.8, 0.5915], ["N", 0.0948, 0.6041, 0.4653], ["Tm", 0.8195, 0.7936, 0.5514], ["Al", 0.3711, 0.712, 0.7247], ["Tm", 0.4365, 0.1743, 0.6342], ["O", 0.1504, 0.0258, 0.5888], ["Tm", 0.9296, 0.7539, 0.8476], ["Tm", 0.0412, 0.9839, 0.9344], ["O", 0.3409, 0.9419, 0.5479], ["O", 0.1313, 0.8301, 0.7308], ["N", 0.9755, 0.0438, 0.7431], ["N", 0.9191, 0.8693, 0.9744], ["Tm", 0.2885, 0.3656, 0.5525], ["N", 0.9405, 0.5127, 0.7223], ["O", 0.6728, 0.9874, 0.8568], ["N", 0.2298, 0.8203, 0.4963], ["O", 0.4564, 0.7205, 0.516], ["Al", 0.9273, 0.5793, 0.6731], ["Tm", 0.3592, 0.2753, 0.7415], ["N", 0.9627, 0.3536, 0.5529], ["Al", 0.9724, 0.2683, 0.5041], ["O", 0.7837, 0.4437, 0.7879], ["Tm", 0.0328, 0.5695, 0.9215], ["Al", 0.942, 0.0993, 0.7939], ["N", 0.7845, 0.6313, 0.6582], ["O", 0.2892, 0.3567, 0.6898]]}, "definitions": "The barrier for holes is the channel's valence edge less the insulator's, and that for electrons is the insulator's conduction edge less the channel's. By our own rule, the glass's valence edge passes over one filled level for every 20 anions, which in oxides usually puts it 0.2 to 0.7 eV under the highest, and with nitrogen can put it further. Its conduction edge passes over up to as many empty levels that are spread over fewer than ten atoms.", "run_times": ["r²SCAN and HSE06 on the channel's crystal in our DFT code (8 atoms): 279 s on 16 vCPUs (AMD EPYC).", "melt, quench and vibrations of the glass with PET-MAD, 6 runs (115 atoms): 2,224 to 2,923 s each on 4 vCPUs (AMD EPYC).", "r²SCAN relaxation of the glass in our DFT code, 6 runs (115 atoms): 216 to 487 s each on 16 vCPUs (AMD EPYC, Intel Xeon).", "levels of the glass in our DFT code, once with HSE06 and twice with dielectric-dependent PBE0, 6 runs (115 atoms): 228 to 716 s each on 16 vCPUs (AMD EPYC, Intel Xeon).", "melt and quench of the insulator on the channel with PET-MAD, 10 runs (253 atoms): 546 to 1,630 s each on 16 vCPUs (AMD EPYC, Intel Xeon).", "r²SCAN relaxation of the stack in our DFT code, 10 runs (253 atoms): 312 to 1,015 s each on 16 vCPUs (Intel Xeon)."]}